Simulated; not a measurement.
{"formula": "Na3P", "space_group": "P6_3/mmc", "property": "refractive index and optical absorption", "method": {"name": "r²SCAN by independent particles, moved to HSE06's gap, without excitons, local fields, phonons or spin–orbit coupling", "program": "dft", "known_error": "In our tests on 54 crystals with direct gaps over 1.2 eV, it missed the refractive index measured below the gap by 3% on average, while Abbe numbers were about a quarter too high, and absorption near the edge was often only half the measured."}, "notes": ["The onsets share the error of HSE06's gap. In our tests on 150 semiconductors to which it gave 1 to 4 eV, HSE06 missed the measured gap by 0.3 eV on average, and was up to about 1 eV too narrow in ionic ones."], "caution": "Some of these results are doubtful; see the notes after them.", "values": {"refractive_index_at_long_wavelengths": 2.56, "electronic_permittivity": 6.56, "refractive_index_at_589_nm": 2.91, "refractive_index_at_589_nm_by_polarisation": {"across c": 2.83, "along c": 3.06}, "birefringence_at_long_wavelengths": 0.064, "birefringence_at_589_nm": 0.225, "abbe_number": null, "onset_of_direct_absorption_at_1_per_μm_eV": 1.15, "onset_above_band_gap_eV": 0.05, "onset_of_direct_absorption_at_10_per_μm_eV": 2.49, "direct_absorption_at_589_nm_per_μm": 7.6, "efficiency_of_an_ideal_solar_cell_0.5_μm_thick_by_direct_absorption_percent": 30.6}, "structure": {"cell": {"a": 4.928, "c": 8.775}, "sites": [["Na", "2b", 0, 0, 0.25], ["Na", "4f", "1/3", "2/3", 0.5804], ["P", "2c", "1/3", "2/3", 0.25]], "relaxed_in": "r²SCAN", "starting_structure": "a measured one from the Crystallography Open Database"}, "ground_state": {"method": "r²SCAN", "program": "dft", "energy_above_hull_meV_per_atom": 0, "magnetic_order": "none"}, "notes_on_the_results": {"notes": ["Every transition is moved up by 0.11 eV, which makes the least direct gap 1.10 eV, as in HSE06. That is also its band gap.", "The transition across r²SCAN's least direct gap, at Γ, is allowed: its Kane energy 2|p|²/m is 4.03 eV, as a mean over polarisations (6.0 across c and 0.00 along c). That is summed over the 2 transitions within about 0.03 eV of the lowest.", "Some polarisation reaches 1 per μm at 1.12 eV, and at 1.33 eV all of them do, a spread of 0.20 eV. By axis, it is first reached at 1.12 eV across c and 1.33 eV along c.", "Up to 8 eV, the mean ε₂, smoothed, has peaks of 11 at 3.0 eV, 7.1 at 5.0 eV and 7.1 at 5.7 eV.", "Light of 589 nm lies above the direct gap, so the index there is the real part of a complex one, which we haven't tested and which can change fast with the wavelength. The mean index rises by 0.5063 from 656 to 486 nm, for an Abbe number of 3.8, which doesn't count, since the crystal absorbs at or near those wavelengths.", "Sunlight (AM1.5G) offers 44.3 mA/cm² above the band gap of 1.10 eV, of which a film 500 nm thick on a mirror, with no reflection at its front, absorbs 41.5. With only the radiative loss of a perfect absorber with that gap, a film's efficiency would be 30.6%.", "The remaining notes are on the crystal's structure and ground state.", "At its size, the gap in r²SCAN is typically 20 to 40% too narrow, by our tests, and can be under half the real one."]}, "run_times": {"this_property": ["HSE06 single point with band energies (8 atoms, 108 k-points, bands at 3 k-points): 21 s on 16 vCPUs (AMD EPYC).", "r²SCAN single point with independent-particle optics, 2 runs (8 atoms, 196 k-points): 5 s (1 k-point for the optics, 13 empty bands) and 2.1 min (35 empty bands) on 4 vCPUs (AMD EPYC).", "Together these used 14 vCPU-minutes."]}}